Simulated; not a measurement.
{"formula": "Mg2Cd2Te3Se", "space_group": "C2", "property": "point defect", "of": {"defect": "N on Se's site"}, "method": {"name": "HSE06 supercell at one k-point, with the atoms held where r²SCAN+rVV10 left them after a search in PBEsol, and corrected for its size", "program": "VASP 6.6.1, with our DFT code for the band gap and the permittivities, and pydefect 0.10.1 for the correction", "known_error": "Only two deep acceptors' levels were checked, which were 0.06 and 0.13 eV deeper than measured; it binds localised holes less deeply than our study in r²SCAN, by up to 2 eV in the widest gaps."}, "notes": ["Charges from +1 to −1 were calculated, in a supercell of 48 atoms whose images lie 11.9 Å apart. There, at one mean-value k-point, away from Γ, VASP relaxed eight defect structures with PBEsol, and then, with r²SCAN+rVV10, the best at each charge that the defect held. A relaxation stops, often at its first step in the second functional, once it is predicted to gain under 4 meV more in the first or 8 meV in the second, and that gain is counted. One that runs out of steps may have up to 50 meV left. The size correction (after Kumagai and Oba) uses a static permittivity of 8.5 to 8.6 by axis.", "Only the nearest neighbours are listed, so longer bonds may be left out.", "The remaining notes are on the crystal's structure and ground state.", "The gap in r²SCAN+rVV10 is typically 20 to 30% too narrow, by our tests.", "With spin–orbit coupling a gap in r²SCAN+rVV10 is usually too narrow, so it needn't be nearer the real one than the gap without."], "caution": "Some of these results are doubtful; see the notes after them.", "structure": {"cell": {"a": 14.217, "b": 6.359, "c": 6.354, "beta": 116.51}, "sites": [["Mg", "4c", 0.1182, 0, 0.3837], ["Cd", "4c", 0.1219, 0.5252, 0.8632], ["Te", "2a", 0, 0.2572, 0], ["Te", "4c", 0.2498, 0.2652, 0.7406], ["Se", "2b", 0, 0.77, 0.5]], "relaxed_in": "r²SCAN+rVV10", "starting_structure": "a calculated one from the Open Quantum Materials Database"}, "values": {"host_band_gap_eV": 2.32, "stable_charges": [0, -1], "further_charges_may_be_stable": true, "transition_levels": [{"charges": "0/-1", "above_valence_band_eV": null, "below_conduction_band_eV": null}]}, "ground_state": {"method": "r²SCAN+rVV10", "program": "our DFT code", "energy_above_hull_meV_per_atom": 42, "magnetic_order": "none"}, "notes_on_the_results": {"notes": ["VASP then ran HSE06 on three of the defect's structures and on the perfect cell, with the atoms held. Those are the states that were stable in r²SCAN or might become so, and the hybrid hasn't tested any other charge. The valence-band top is the perfect cell's highest level, moved by r²SCAN's step from its k-point to the true top, and the gap of 2.3 eV is HSE06's by our DFT code. These values leave out spin–orbit coupling, which narrows the ground state's gap by 0.20 eV.", "As the Fermi level rises through the gap, the defect's charge goes from 0 to −1. (0/−1) isn't settled: at a charge of 0, the study in r²SCAN, with self-interaction taken out, traps its hole, and the hybrid binds it less than that study does, and by under 0.6 eV if at all, on a structure from that study. It isn't known whether the defect can turn positive.", "Counting from the valence-band top, the study from r²SCAN+rVV10's energies, in the same gap, has (0/−1) at 0.33 eV. That study's energy at a charge of 0 isn't plain r²SCAN's, whose self-interaction tends to spread a carrier. The trapped hole's energy is taken from its orbital, as calculated in the same structure without that carrier.", "At a charge of −1, it has 2 Mg at 2.01 Å and 2 Cd at 2.20 Å, where Se had 2 Mg at 2.57 Å and 2 Cd at 2.68 Å.", "With self-interaction taken out, the study in r²SCAN traps a hole 0.33 eV from the valence-band top, at a charge of 0. Methods can differ by half an eV or more on such a carrier, even on one structure.", "At a charge of +1 at least one starting structure didn't settle, or rearranged the whole cell, and is left out.", "These further numbers aren't settled. A state at a charge of 0 isn't counted, since a carrier is bound less than in r²SCAN with its self-interaction taken out. If it is counted, then by HSE06's own states, at 0 and −1, (0/−1) lies 0.18 eV above the valence-band top. The energy of so spread a hole depends on the cell. At its one k-point, the perfect crystal's highest filled level lies 0.16 eV below the valence-band top, and the hole gains up to 0.08 eV by exchange with itself.", "No starting structure put a second hole into the first one's distortion, so a state with two may lie lower than any here, which would deepen its level or add one."]}, "run_times": {"this_property": ["Our DFT code, r²SCAN single point, 2 runs (8 atoms): 16 s (32 k-points) and 25 s (147 k-points) on 4 vCPUs (Intel Xeon).", "Our DFT code, r²SCAN single point with band energies, 2 runs (8 atoms, 32 k-points): 8 s (bands at 5 k-points) and 28 s (bands at 85 k-points) on 4 vCPUs (Intel Xeon 6975P-C).", "Our DFT code, HSE06 single point (8 atoms, 32 k-points): 58 s on 16 vCPUs (AMD EPYC).", "Our DFT code, r²SCAN single point with band energies (8 atoms, 75 k-points, bands at 4 k-points): 17 s on 4 vCPUs (AMD EPYC).", "Our DFT code, r²SCAN DFPT Γ-point phonons, permittivity and Born charges with their ground state (8 atoms, 60 k-points, 6×6×6 k-mesh for the density and further k-points of its own for the field's response): 1.8 min on 16 vCPUs (AMD EPYC).", "pydefect, finite-size charge corrections, 12 runs: 2 to 3 s each on 4 vCPUs (AMD EPYC), summing to 35 s.", "Its runs, timed or not, include those on the perfect crystal, and the semilocal search for the defect's structures."]}}